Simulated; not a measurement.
{"series": "Core levels after a step on several surfaces: first SiHCl₃ binds at X–H and loses Cl as HCl; then the grafted group loses Cl as HCl to another X–H; and in this step the grafted group loses Cl as HCl to another X–H", "what_changes": "the surface", "about": "These values are gathered from the members' own records, and the series may have further members that aren't given here. A pair of members is compared in the methods that have both. The methods disagree on it if two put it in opposite orders, each by more than any stated margin, and it's otherwise too close to tell if one is within that margin. Signs are counted likewise. A percentage is null where the mean size is within the margin. Agreement between methods doesn't show that they're right.", "quantities": [{"quantity": "Si 2p3/2 binding energy from the clean face's vacuum level, in eV", "methods_and_checks": ["Plane-wave PAW DFT in VASP 6.6.1, as the difference of total energies with and without a core hole, corrected on a surface for the hole's periodic images. Each functional takes the same structure, which r²SCAN+rVV10 in our DFT code relaxed, mostly from a learned potential's proposal. Each element's binding energies are tied to one measured line, so the functionals' agreement on their size shows little, and it's their changes between members that test them. The runs have a frozen core, and on our test molecules r²SCAN's 2p shifts of Al, Si, P and S were on average 6 to 7% larger than all-electron PySCF's, by up to 0.6 eV, and some metals' were off by as large a share or more. A small shift whose initial- and final-state parts nearly cancel can be off by a larger one. A member with unlike atoms of an element gives the sort that its note names. Unless the quantity names an element, that atom can be of another element from one member to the next, as the one that binds comes first. Outside metals each face has its own zero, its vacuum level, so a change of binding energy between faces includes that of their potentials, and spectra wouldn't show it as it stands. Members can differ in their site and coverage, and their own records have the known errors."], "members": [{"member": "amorphous SiO₂ with 4.1 OH per nm²", "note": "2p3/2 of Si in SiH, bonded to H, and to 3 O of the surface; its sort is unchecked against measurements", "r²SCAN": 108.73, "HSE06": 108.78, "PBEsol": 108.52}, {"member": "hydroxylated α-Al₂O₃(0001), with 15.3 bridging OH per nm²", "note": "2p3/2 of Si in SiH, bonded to H, and to 3 O of the surface; its sort is unchecked against measurements", "r²SCAN": 105.74, "HSE06": 105.75, "PBEsol": 105.59}], "agreement": {"margin": 0.1, "all methods": {"on_each_member's_sign": {"agree": 2, "disagree": 0}, "on_each_pair's_order": {"agree": 1, "disagree": 0}}, "HSE06 against r²SCAN": {"on_each_member's_sign": {"agree": 2, "disagree": 0}, "on_each_pair's_order": {"agree": 1, "disagree": 0}, "mean_difference": 0.03, "mean_absolute_difference_as_percent_of_the_mean_size": 0.0, "mean_absolute_difference_in_changes_between_members_as_percent_of_their_mean_size": 1.3}, "PBEsol against r²SCAN": {"on_each_member's_sign": {"agree": 2, "disagree": 0}, "on_each_pair's_order": {"agree": 1, "disagree": 0}, "mean_difference": -0.18, "mean_absolute_difference_as_percent_of_the_mean_size": 0.2, "mean_absolute_difference_in_changes_between_members_as_percent_of_their_mean_size": 2.0}}}, {"quantity": "shift from the substrate's own line, of a surface atom that the species has changed, in eV", "methods_and_checks": ["Plane-wave PAW DFT in VASP 6.6.1, as the difference of total energies with and without a core hole, corrected on a surface for the hole's periodic images. Each functional takes the same structure, which r²SCAN+rVV10 in our DFT code relaxed, mostly from a learned potential's proposal. Each element's binding energies are tied to one measured line, so the functionals' agreement on their size shows little, and it's their changes between members that test them. The runs have a frozen core, and on our test molecules r²SCAN's 2p shifts of Al, Si, P and S were on average 6 to 7% larger than all-electron PySCF's, by up to 0.6 eV, and some metals' were off by as large a share or more. A small shift whose initial- and final-state parts nearly cancel can be off by a larger one. A member with unlike atoms of an element gives the sort that its note names. Unless the quantity names an element, that atom can be of another element from one member to the next, as the one that binds comes first. Outside metals each face has its own zero, its vacuum level, so a change of binding energy between faces includes that of their potentials, and spectra wouldn't show it as it stands. Members can differ in their site and coverage, and their own records have the known errors."], "members": [{"member": "amorphous SiO₂ with 4.1 OH per nm²", "note": "1s of surface O bonded to Si, and to Si of the species; its sort is unchecked against measurements", "r²SCAN": 0.12, "HSE06": 0.14, "PBEsol": 0.14}, {"member": "hydroxylated α-Al₂O₃(0001), with 15.3 bridging OH per nm²", "note": "1s of surface O bonded to 2 Al, and to Si of the species; its sort is unchecked against measurements", "r²SCAN": 0.72, "HSE06": 0.72, "PBEsol": 0.69}], "agreement": {"margin": 0.1, "all methods": {"on_each_member's_sign": {"agree": 2, "disagree": 0}, "on_each_pair's_order": {"agree": 1, "disagree": 0}}, "HSE06 against r²SCAN": {"on_each_member's_sign": {"agree": 2, "disagree": 0}, "on_each_pair's_order": {"agree": 1, "disagree": 0}, "mean_difference": 0.01, "mean_absolute_difference_as_percent_of_the_mean_size": 2.4, "mean_absolute_difference_in_changes_between_members_as_percent_of_their_mean_size": 3.3}, "PBEsol against r²SCAN": {"on_each_member's_sign": {"agree": 2, "disagree": 0}, "on_each_pair's_order": {"agree": 1, "disagree": 0}, "mean_difference": -0.005, "mean_absolute_difference_as_percent_of_the_mean_size": 6.0, "mean_absolute_difference_in_changes_between_members_as_percent_of_their_mean_size": 8.3}}}]}